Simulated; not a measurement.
{"formula": "PON", "space_group": "I2_12_12_1", "property": "electronic permittivity and Born charges", "method": {"name": "HSE06 perturbation theory, with the ions held, on the structure from r²SCAN", "program": "dft", "known_error": "In our tests of HSE06 on 19 crystals without moments, the electronic permittivity was typically 2% from the measured one, and at worst 35% too low."}, "notes": ["The indices and the reflectance, at normal incidence, hold well below the gap and above the vibrations, and the polarisability is by Clausius and Mossotti's relation. A single permittivity is a mean over directions, and the single index and the reflectance follow from the mean electronic permittivity. The principal indices are listed lowest first, and the birefringence is their spread.", "Tensors have x along a and y in the plane of a and b, and a Born tensor is that of the atom at its site's listed position, with a row for each direction of the field.", "The structure's stability wasn't tested in HSE06.", "The remaining notes are on the crystal's structure and ground state.", "The gap in r²SCAN is typically 20 to 30% too narrow, by our tests."], "values": {"electronic_permittivity": 2.97, "refractive_index": 1.72, "principal_refractive_indices": [1.661, 1.715, 1.794], "birefringence": 0.133, "reflectance_below_the_gap": 0.071, "electronic_polarisability_Å3_per_formula_unit": 3.53, "electronic_permittivity_tensor": [[2.76, 0, 0], [0, 3.22, 0], [0, 0, 2.94]], "born_charges_e": [{"site": "P", "mean": 4.16, "tensor": [[3.65, 0.54, 0], [-1.27, 4.56, 0], [0, 0, 4.26]]}, {"site": "O", "mean": -1.96, "tensor": [[-2.37, 0, 1.33], [0, -1.27, 0], [1.29, 0, -2.24]]}, {"site": "N", "mean": -2.2, "tensor": [[-1.28, 0, 0], [0, -3.29, 1.13], [0, 1.09, -2.02]]}]}, "structure": {"cell": {"a": 4.449, "b": 4.777, "c": 7.024}, "sites": [["P", "4c", 0, 0.25, 0.1391], ["O", "4b", 0.25, 0.3749, 0], ["N", "4a", 0.144, 0, 0.25]], "relaxed_in": "r²SCAN", "starting_structure": "a calculated one from the Materials Project"}, "ground_state": {"method": "r²SCAN", "program": "dft", "energy_above_hull_meV_per_atom": 0, "magnetic_order": "none"}, "run_times": {"this_property": ["HSE06 single point (6 atoms, 32 k-points): 6 s on 16 vCPUs (AMD EPYC).", "HSE06 DFPT permittivity and Born charges with their ground state (6 atoms, 32 k-points, further k-points of its own for the field's response): 11 s on 16 vCPUs (AMD EPYC).", "Together these used 4.5 vCPU-minutes."]}}